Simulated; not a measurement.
{"title": "Ligand exchange on a hydrogen-ended face, on Si(100)-(2×1), with one H on each dimer atom: TaF₅ monomer binds at Si–H and loses F as HF", "sort": "ligand exchange on a hydrogen-ended face", "process": "Steps of this sort occur in a precursor's half-cycle of atomic layer deposition. These molecules and this surface are one of many combinations that were calculated for comparison, and need not be a working process.", "equation": "Si–H* + TaF₅ → Si–TaF₄* + HF", "notation": "A star marks what is bound to the surface. TaF₅ arrives as a monomer. Such compounds can form dimers or chains, and the energies leave out what it takes to part those.", "surface": "Si(100)-(2×1), with one H on each dimer atom", "molecules": ["TaF₅, tantalum pentafluoride", "HF, hydrogen fluoride"], "series": [{"series": "on several surfaces: TaF₅ monomer binds at X–H and loses F as HF", "what_changes": "the surface", "here": "Si(100)-(2×1), with one H on each dimer atom"}, {"series": "on Si(100)-(2×1), with one H on each dimer atom: MF₅ binds at Si–H and loses F as HF", "what_changes": "the central atom M", "here": "Ta (monomer)"}, {"series": "on Si(100)-(2×1), with one H on each dimer atom: TaL₅ binds at Si–H and loses L as HL", "what_changes": "the ligand L", "here": "F (monomer)"}], "method": {"slab": "The slab was cut from the bulk crystal, with 7 atomic layers and an H-capped back. The lowest 2 layers and their H are held. The cell has r²SCAN+rVV10's own lattice constants. This is the flat monohydride, whereas a wafer that was last cleaned in HF is rougher and richer in H. For this record DFT relaxed all but the 32 held atoms of the slab's 80 (Si₅₆H₂₄), in a periodic cell of 10.87 by 10.87 Å at 90° (1.18 nm²) that is 27.5 Å high. Any DFT that went into making the slab beforehand, as for its lattice constants, was done in our DFT code, another plane-wave PAW code.", "dft": "Plane-wave PAW DFT in VASP 6.6.1, with a cutoff of 500 eV, a 2×2 mesh of k-points shifted from Γ by 0.5 and 0.5 of a step, Gaussian smearing of 0.01 eV and a dipole correction. Each gas is one molecule in a box, at the same cutoff. The PAW datasets are VASP's F_GW_new, H_GW, Si and Ta_sv_GW, whose projectors are applied in real space on slabs. Structures were converged on r²SCAN+rVV10's own forces, to 0.03 eV/Å unless a doubt says otherwise, by our optimiser, in which a learned potential only chooses the next point. Each energy is then a single point from a fresh start, with its total moment held at a whole number. Where a closed shell on a slab had orbitals that polarise easily, or a narrow gap, a start with opposed moments was tried too, and a triplet if that won, if the gap was narrow or, in r²SCAN+rVV10, if one atom had filled and empty levels close together. A molecule with a small gap was tried at other total moments. Other methods began from r²SCAN+rVV10's moments, and on a slab kept an open shell's total. The lowest state is given, and that search can miss a lower one. The values in HSE06-D3(BJ), rev-vdW-DF2 and RPBE are such single points on r²SCAN+rVV10's structures, and not those methods' own minima or saddles. RPBE has no dispersion term, so can put a state that dispersion binds, as it does a large adsorbed molecule, far too high. Short launches in RPBE start each run, seed its spins, and print the charges of r²SCAN+rVV10's orbitals, which they then hold still. Their energies and forces, of which VASP can warn, aren't used.", "search": "Paths were searched with the potential PET-MAD (PET-MAD-S 1.6, learned from r²SCAN without spin), with D3(BJ) added. From 2 choices of reacting atoms it relaxed 217 poses with the bonds half made, tried to climb from 30 of them to saddles, and drove the bonds from 20 other starts, and found 50 paths, repeats included. A second learned potential made 141 further searches for saddles and relaxed 200 poses of the adsorbed gas. 3 of the lowest paths were then tried in DFT. The record gives one that runs downhill from the gas if there is one, and otherwise the lowest, preferring those without side reactions. Each saddle has a negative curvature in DFT, and was followed down on both sides. A lower path, or another reaction altogether, may exist. Any barrier between the gas and the path's start wasn't searched for in DFT.", "clusters": "A value “on a cluster” is the slab's in HSE06-D3(BJ), plus the named method's less HSE06-D3(BJ)'s on H10F5Si4Ta, which is cut from each structure around the reacting atoms, with H on its 8 cut bonds. A gas is its own cluster. Those runs are PySCF's, all-electron and scalar-relativistic (X2C), with density fitting and no counterpoise correction. The functionals are in x2c-TZVPPall with added diffuse functions, and the VV10 and rVV10 terms are evaluated on densities that were converged without them. Whatever the cluster leaves out, such as most of a molecule's binding by dispersion, stays the hybrid's. As a test of the cut, the change from r²SCAN+rVV10 to HSE06-D3(BJ) in the barrier differs by 0.00 eV between cluster and slab, or 0% of that value. In six other cases, ωB97M-V's values on a cluster lay a mean 0.07 eV (6%) from its values on the whole slab in our DFT code, mostly binding more, and 0.19 eV (25%) for one adsorption.", "zero_point_terms": "They are harmonic, from the vibrations of 12 atoms at and around the reacting bonds, with all the others held. Each is for r²SCAN+rVV10's own states, and needn't suit a method whose value is between others. DFT's are from central differences of 0.03 Å, which soften the turning of an X–H, so that a free H₂'s or HF's reads up to about 200i cm⁻¹. "}, "known_errors": ["This sort of step hasn't been checked against measurements. Where 17 of our saddles' energies from the gas were set against experiments, mostly for small molecules on silicon and metals, r²SCAN+rVV10 was off by 0.38 eV on average (70% of their mean size), and too low in 16. On the same structures the error was 0.30 eV (55%) in rev-vdW-DF2, 0.28 eV (51%) in RPBE. These checks, and any counts of repeated searches, are from calculations in our DFT code, another code. On our DFT code's structures for 81 cases, VASP's barriers and energies differed from that code's by a mean 0.016 eV in r²SCAN+rVV10 (1.4% of their mean size), by 0.009 eV or less in HSE06-D3(BJ) and RPBE (under 1%), and by 0.031 eV in rev-vdW-DF2 (3%). In the 38 quickest of 64 cases that were repeated whole, r²SCAN+rVV10's values differed by a median 0.013 eV (1%). But three of those searches ended with another path or site, and had values up to fourfold, or 1.5 eV, apart.", "In 97 random steps of this kind, searched with one potential, a second search with twice the tries found a path more than 0.1 eV lower, or one with no barrier, in 16, where barriers averaged 0.9 eV. Three slower ones hadn't ended, and neither search can find a mechanism that wasn't among its routes.", "In our DFT code, a finer k-mesh moved barriers and reaction energies by under 0.01 eV on average (under 1%), and by 0.17 eV at most.", "Energies are electronic ones, extrapolated to no smearing, with no zero-point, thermal or entropy terms and no spin–orbit coupling. They hold for this slab and coverage, and the slab's size wasn't varied for this case."], "reacting_bonds": {"site_and_mechanism": "at a SiH bonded to three Si, with that group's own hydrogen", "bonds_to_form": ["H79–F83", "Ta81–Si55"], "bonds_to_break": ["Si55–H79"], "bonds_free_to_break_or_stay": ["Ta81–F83"]}, "outcome": "One saddle was found on the path. The path's largest rise is from the path's start to the products apart.", "values": [{"quantity": "barrier", "definition": "The energy of the saddle less that of the path's start.", "eV": {"r²SCAN+rVV10": 1.68, "HSE06-D3(BJ)": 1.68, "rev-vdW-DF2": 1.62, "RPBE": 1.67, "ωB97M-V on a cluster": 1.9}, "agreement": "The slab's 3 methods with dispersion span 0.06 eV, or 4% of r²SCAN+rVV10's value.", "zero_point_term_to_add_eV": {"r²SCAN+rVV10": -0.07}}, {"quantity": "saddle's energy from the gas", "definition": "The energy of the saddle less that of the reactants apart. It's negative where the saddle lies below the gas's level.", "eV": {"r²SCAN+rVV10": 1.07, "HSE06-D3(BJ)": 1.03, "rev-vdW-DF2": 1.1, "RPBE": 1.95, "ωB97M-V on a cluster": 1.24}, "agreement": "The slab's 3 methods with dispersion agree on the sign, and span 0.07 eV, or 7% of r²SCAN+rVV10's value. RPBE, without dispersion, has the same sign as r²SCAN+rVV10.", "zero_point_term_to_add_eV": {"r²SCAN+rVV10": -0.05}}, {"quantity": "reverse barrier", "definition": "The energy of the saddle less that of the path's end.", "eV": {"r²SCAN+rVV10": 0.26, "HSE06-D3(BJ)": 0.38, "rev-vdW-DF2": 0.25, "RPBE": 0.39, "ωB97M-V on a cluster": 0.46}, "agreement": "The slab's 3 methods with dispersion span 0.13 eV, or 50% of r²SCAN+rVV10's value.", "zero_point_term_to_add_eV": {"r²SCAN+rVV10": -0.11}}, {"quantity": "largest rise", "definition": "Each method's own largest rise from one state to a later one, between the reactants and the products, among the states that it calculated. In r²SCAN+rVV10 it's from the path's start to the products apart.", "eV": {"r²SCAN+rVV10": 1.78, "HSE06-D3(BJ)": 1.68, "rev-vdW-DF2": 1.62, "RPBE": 1.95, "ωB97M-V on a cluster": 1.9}, "agreement": "The slab's 3 methods with dispersion span 0.16 eV, or 9% of r²SCAN+rVV10's value.", "zero_point_term_to_add_eV": {"r²SCAN+rVV10": -0.03}}, {"quantity": "adsorption energy", "definition": "The energy of the path's start less that of the reactants apart. It's negative where the gas binds, before it reacts. Only places near the reacting sites were searched.", "eV": {"r²SCAN+rVV10": -0.61, "HSE06-D3(BJ)": -0.65, "rev-vdW-DF2": -0.52, "RPBE": 0.28, "ωB97M-V on a cluster": -0.66}, "agreement": "The slab's 3 methods with dispersion agree on the sign, and span 0.13 eV, or 21% of r²SCAN+rVV10's value. RPBE, without dispersion, has the opposite sign to r²SCAN+rVV10.", "zero_point_term_to_add_eV": {"r²SCAN+rVV10": 0.02}}, {"quantity": "reaction energy", "definition": "The energy of the products apart less that of the reactants apart. It's negative where the step releases energy. The surface after was relaxed from this path's end, and may not be in its lowest form.", "eV": {"r²SCAN+rVV10": 1.17, "HSE06-D3(BJ)": 0.86, "rev-vdW-DF2": 1.09, "RPBE": 1.51, "ωB97M-V on a cluster": 1.03}, "agreement": "The slab's 3 methods with dispersion agree on the sign, and span 0.31 eV, or 26% of r²SCAN+rVV10's value. RPBE, without dispersion, has the same sign as r²SCAN+rVV10.", "zero_point_term_to_add_eV": {"r²SCAN+rVV10": -0.01}}, {"quantity": "reaction energy before anything leaves", "definition": "The energy of the path's end less that of the reactants apart.", "eV": {"r²SCAN+rVV10": 0.81, "HSE06-D3(BJ)": 0.65, "rev-vdW-DF2": 0.85, "RPBE": 1.56, "ωB97M-V on a cluster": 0.78}, "agreement": "The slab's 3 methods with dispersion agree on the sign, and span 0.20 eV, or 25% of r²SCAN+rVV10's value. RPBE, without dispersion, has the same sign as r²SCAN+rVV10.", "zero_point_term_to_add_eV": {"r²SCAN+rVV10": 0.06}}, {"quantity": "desorption energy of what leaves", "definition": "The energy of the products apart less that of the path's end. It includes the surface's relaxation afterwards, and no barrier to it was searched for.", "eV": {"r²SCAN+rVV10": 0.36, "HSE06-D3(BJ)": 0.21, "rev-vdW-DF2": 0.24, "RPBE": -0.05, "ωB97M-V on a cluster": 0.25}, "agreement": "The slab's 3 methods with dispersion agree on the sign, and span 0.15 eV, or 42% of r²SCAN+rVV10's value. RPBE, without dispersion, has the opposite sign to r²SCAN+rVV10.", "zero_point_term_to_add_eV": {"r²SCAN+rVV10": -0.07}}], "rate_constants": {"about": "log₁₀ of rates in s⁻¹ over one saddle at one site, by harmonic transition-state theory. Each takes its method's energies, and r²SCAN+rVV10's quantum vibrations of the atoms that the zero-point terms cover, with those under 50 cm⁻¹ raised to that. The spread is that of the methods with dispersion. It isn't the whole error, since tunnelling, other paths, anharmonic motion and the other atoms' entropy are left out. None is given where a barrier is too low for the theory, or from a molecule that the method binds by under 3kT. They haven't been checked against measurements, and aren't rates of growth or etching.", "tables": [{"of": "From the gas over the saddle. It's for a free site and an ideal gas at 1 Torr, and holds while adsorbed molecules mostly desorb again. None is given where they would mostly fill the site. The products lie above this saddle, so the whole step can be far slower.", "rates": [{"celsius": 100, "log10_per_second": {"r²SCAN+rVV10": -13.3, "HSE06-D3(BJ)": -12.8, "rev-vdW-DF2": -13.7, "RPBE": -25.2, "ωB97M-V on a cluster": -15.6}, "spread_in_decades": 2.8}, {"celsius": 200, "log10_per_second": {"r²SCAN+rVV10": -10.2, "HSE06-D3(BJ)": -9.8, "rev-vdW-DF2": -10.5, "RPBE": -19.5, "ωB97M-V on a cluster": -12.0}, "spread_in_decades": 2.2}, {"celsius": 300, "log10_per_second": {"r²SCAN+rVV10": -8.1, "HSE06-D3(BJ)": -7.8, "rev-vdW-DF2": -8.4, "RPBE": -15.8, "ωB97M-V on a cluster": -9.6}, "spread_in_decades": 1.8}, {"celsius": 400, "log10_per_second": {"r²SCAN+rVV10": -6.6, "HSE06-D3(BJ)": -6.3, "rev-vdW-DF2": -6.9, "RPBE": -13.2, "ωB97M-V on a cluster": -7.9}, "spread_in_decades": 1.6}]}, {"of": "From the path's start over the saddle. The molecule can desorb instead, so this doesn't rank gases by how readily they react. The products lie above this saddle, so the whole step can be far slower.", "rates": [{"celsius": 100, "log10_per_second": {"r²SCAN+rVV10": -8.9, "HSE06-D3(BJ)": -9.0, "rev-vdW-DF2": -8.1, "RPBE": null, "ωB97M-V on a cluster": -12.0}, "spread_in_decades": 3.9}, {"celsius": 200, "log10_per_second": {"r²SCAN+rVV10": -4.3, "HSE06-D3(BJ)": -4.3, "rev-vdW-DF2": -3.7, "RPBE": null, "ωB97M-V on a cluster": -6.7}, "spread_in_decades": 3.0}, {"celsius": 300, "log10_per_second": {"r²SCAN+rVV10": -1.3, "HSE06-D3(BJ)": -1.3, "rev-vdW-DF2": -0.7, "RPBE": null, "ωB97M-V on a cluster": -3.3}, "spread_in_decades": 2.6}, {"celsius": 400, "log10_per_second": {"r²SCAN+rVV10": 0.9, "HSE06-D3(BJ)": 0.9, "rev-vdW-DF2": 1.3, "RPBE": null, "ωB97M-V on a cluster": -0.8}, "spread_in_decades": 2.1}]}, {"of": "Backwards from the path's end over the saddle. The molecule can desorb instead, so this doesn't rank gases by how readily they react.", "rates": [{"celsius": 100, "log10_per_second": {"r²SCAN+rVV10": 10.6, "HSE06-D3(BJ)": 8.9, "rev-vdW-DF2": 10.7, "RPBE": null, "ωB97M-V on a cluster": 7.9}, "spread_in_decades": 2.8}, {"celsius": 200, "log10_per_second": {"r²SCAN+rVV10": 11.0, "HSE06-D3(BJ)": 9.7, "rev-vdW-DF2": 11.1, "RPBE": null, "ωB97M-V on a cluster": 8.9}, "spread_in_decades": 2.2}, {"celsius": 300, "log10_per_second": {"r²SCAN+rVV10": 11.3, "HSE06-D3(BJ)": null, "rev-vdW-DF2": 11.4, "RPBE": null, "ωB97M-V on a cluster": 9.6}}, {"celsius": 400, "log10_per_second": {"r²SCAN+rVV10": 11.5, "HSE06-D3(BJ)": null, "rev-vdW-DF2": null, "RPBE": null, "ωB97M-V on a cluster": 10.0}}]}]}, "notes": ["A separate search over sites and conformers found no product of this equation alone that lies more than 0.05 eV below this path's.", "HSE06-D3(BJ)'s exact exchange is on VASP's coarser grid (PRECFOCK = Fast). "], "states": {"about": "All of these are r²SCAN+rVV10's, unless a key names another method. An atom's number is its place in the cell, and a bonded neighbour is any atom within about 1.3 times the sum of the covalent radii, which at a saddle can be a mere contact. Energies count from the surface before the step, with any arriving gas far away. An imaginary wavenumber is from DFT's curvature along a direction that the optimiser's model gave, so its size is roughly a lower limit. Stiff vibrations are the harmonic ones above 1300 cm⁻¹, of the atoms around the reacting bonds alone. A slab's gap and edges are those of the whole thin slab at its k-points, surface states and underside included, so they aren't the material's own. Those points omit Γ, so they can overstate even the slab's gap, and serve only to compare states. Where a molecule has no bound empty level, its LUMO is a state of its box. The dipole is the whole cell's, and is positive where its positive end is on top. Bader's charges are left out where their basins were doubtful, and on a slab with covalent bonds between like atoms, where their signs can mislead. Hirshfeld's are on another scale, and are usually several times smaller. ", "in_order": [{"state": "the surface before the step", "is": "a minimum", "lengths_Å": {"Si55–H79": 1.49}, "stiff_vibrations_per_cm": [2153, 2159], "bonded_neighbours_Å": {"Si55": "H79 1.49, Si47 2.35, Si42 2.36, Si54 2.41", "H79": "Si55 1.49"}, "hirshfeld_charges_e": {"Si55": 0.07, "H79": -0.07}, "gap_eV": {"r²SCAN+rVV10": 1.69, "HSE06-D3(BJ)": 2.12}, "band_edges_from_the_vacuum_eV": {"r²SCAN+rVV10": {"highest_filled": -5.25, "lowest_empty": -3.56}, "HSE06-D3(BJ)": {"highest_filled": -5.5, "lowest_empty": -3.38}}, "dipole_e_Å": 0.04}, {"state": "the arriving gas", "is": "a molecule of TaF₅", "lengths_Å": {"Ta81–F83": 1.88}, "bonded_neighbours_Å": {"Ta81": "F82 1.84, F84 1.84, F86 1.84, F83 1.88, F85 1.88", "F83": "Ta81 1.88"}, "homo_lumo_gap_eV": {"r²SCAN+rVV10": 7.41, "HSE06-D3(BJ)": 8.9}}, {"state": "the path's start", "is": "a minimum", "energy_eV": -0.61, "lengths_Å": {"H79–F83": 2.48, "Ta81–Si55": 3.42, "Si55–H79": 1.52, "Ta81–F83": 1.87}, "stiff_vibrations_per_cm": [2074, 2166], "bonded_neighbours_Å": {"Si55": "H79 1.52, Si42 2.34, Si47 2.34, Si54 2.39", "H79": "Si55 1.52, Ta81 2.09", "Ta81": "F82 1.84, F86 1.87, F83 1.87, F85 1.89, F84 1.89, H79 2.09", "F83": "Ta81 1.87"}, "hirshfeld_charges_e": {"Si55": 0.09, "H79": -0.11, "F83": -0.26}, "gap_eV": {"r²SCAN+rVV10": 1.67, "HSE06-D3(BJ)": 2.1}, "dipole_e_Å": -0.21, "other_bonds_since_the_reactants": "H79–Ta81 formed"}, {"state": "the saddle", "is": "a saddle", "energy_eV": 1.07, "lengths_Å": {"H79–F83": 1.13, "Ta81–Si55": 2.8, "Si55–H79": 1.88, "Ta81–F83": 2.15}, "angles_deg": {"Si55–H79–F83": 166, "Ta81–F83–H79": 72, "H79–Si55–Ta81": 48, "F83–Ta81–Si55": 73}, "imaginary_wavenumber_per_cm": 655, "stiff_vibrations_per_cm": [1568, 2161], "bonded_neighbours_Å": {"Si55": "H79 1.88, Si42 2.35, Si47 2.38, Si54 2.40, Ta81 2.80", "H79": "F83 1.13, Si55 1.88, Ta81 2.09", "Ta81": "F82 1.85, F85 1.86, F86 1.87, F84 1.88, F83 2.15, H79 2.09, Si55 2.80", "F83": "H79 1.13, Ta81 2.15"}, "hirshfeld_charges_e": {"Si55": -0.06, "H79": 0.04, "F83": -0.18}, "gap_eV": {"r²SCAN+rVV10": 1.66, "HSE06-D3(BJ)": 2.09}, "dipole_e_Å": -0.19}, {"state": "the path's end", "is": "a minimum", "energy_eV": 0.81, "lengths_Å": {"H79–F83": 0.96, "Ta81–Si55": 2.67, "Si55–H79": 2.83, "Ta81–F83": 2.37}, "stiff_vibrations_per_cm": [1985, 3296], "bonded_neighbours_Å": {"Si55": "Si42 2.35, Si47 2.36, Si54 2.40, Ta81 2.67", "H79": "F83 0.96", "Ta81": "F85 1.84, F82 1.87, F84 1.88, F86 1.88, F83 2.37, Si55 2.67", "F83": "H79 0.96, Ta81 2.37"}, "hirshfeld_charges_e": {"Si55": -0.1, "H79": 0.16, "F83": -0.12}, "gap_eV": {"r²SCAN+rVV10": 1.69, "HSE06-D3(BJ)": 2.12}, "dipole_e_Å": -0.15}, {"state": "the surface after the step", "is": "a minimum", "lengths_Å": {"Ta81–Si55": 2.59}, "stiff_vibrations_per_cm": [2167], "bonded_neighbours_Å": {"Si55": "Si42 2.35, Si47 2.37, Si54 2.40, Ta81 2.59", "Ta81": "F82 1.85, F85 1.86, F86 1.88, F84 1.89, Si55 2.59"}, "hirshfeld_charges_e": {"Si55": -0.09}, "gap_eV": {"r²SCAN+rVV10": 1.68, "HSE06-D3(BJ)": 2.11}, "band_edges_from_the_vacuum_eV": {"r²SCAN+rVV10": {"highest_filled": -5.44, "lowest_empty": -3.76}, "HSE06-D3(BJ)": {"highest_filled": -5.69, "lowest_empty": -3.58}}, "dipole_e_Å": -0.07}, {"state": "the leaving gas", "is": "a molecule of HF", "lengths_Å": {"H79–F83": 0.92}, "stiff_vibrations_per_cm": [4050], "bonded_neighbours_Å": {"H79": "F83 0.92", "F83": "H79 0.92"}, "hirshfeld_charges_e": {"H79": 0.22, "F83": -0.22}, "homo_lumo_gap_eV": {"r²SCAN+rVV10": 9.72, "HSE06-D3(BJ)": 10.72}}]}, "structures": {"about": "Positions in Å of the reacting groups and the atoms that hold them, with the vacuum along +z. The slab is periodic in its plane, so two bonded atoms may be printed a cell apart. The minima and saddles are r²SCAN+rVV10's.", "the path's start": "Si42 6.85 9.42 13.71; Si47 9.61 12.17 13.71; Si54 10.41 8.62 14.91; Si55 8.72 10.31 14.82; H79 8.44 10.59 16.29; Ta81 7.24 11.76 17.55; F82 6.23 12.76 18.72; F83 7.08 10.05 18.29; F84 5.94 11.24 16.28; F85 7.79 13.08 16.31; F86 8.94 11.89 18.32", "the saddle": "Si42 6.87 9.42 13.69; Si47 9.60 12.16 13.75; Si54 10.41 8.63 14.91; Si55 8.68 10.29 14.90; H79 8.24 9.74 16.65; Ta81 7.94 11.74 17.18; F82 7.32 11.84 18.92; F83 7.88 9.65 17.72; F84 6.26 11.48 16.36; F85 8.05 13.49 16.58; F86 9.77 11.64 17.55", "the path's end": "Si42 6.87 9.44 13.71; Si47 9.60 12.16 13.71; Si54 10.33 8.69 14.87; Si55 8.63 10.38 14.93; H79 9.32 8.73 17.12; Ta81 8.10 11.29 17.38; F82 7.74 10.78 19.14; F83 8.57 8.99 17.66; F84 6.31 10.97 16.88; F85 7.98 13.11 17.11; F86 9.97 11.31 17.58"}, "run_times": ["search for the step's paths with the learned potential PET-MAD and D3(BJ) (86 atoms): 862 s on 16 vCPUs (Intel Xeon).", "first guesses at the step's saddles with the learned potential PET-MAD and D3(BJ) (86 atoms): 258 s on 16 vCPUs (AMD EPYC).", "searches for saddles and their ends with a learned potential, and not DFT, 3 runs (86 atoms): 16 to 91 s each on one shared H100.", "relaxations with a learned potential, and not DFT, 2 runs (84 to 86 atoms): 31 to 38 s each on one shared H100.", "checks of the proposed structures with the learned potential PET-MAD and D3(BJ), 2 runs (86 atoms): 27 to 52 s each on 8 vCPUs (AMD EPYC, Intel Xeon).", "search for the lowest product with the learned potential PET-MAD and D3(BJ) (86 atoms): 200 s on 16 vCPUs (AMD EPYC).", "single points of a molecule or a capped cluster in HSE06-D3(BJ), ωB97M-V, r²SCAN+rVV10, in a triple-zeta basis, in PySCF, 4 runs (2 to 18 atoms): 6 to 221 s each on 8 vCPUs (AMD EPYC, Intel Xeon).", "single points of a molecule or a capped cluster in HSE06-D3(BJ), ωB97M-V, r²SCAN+rVV10, in a triple-zeta basis, in PySCF, 3 runs (20 atoms): 207 to 284 s each on 16 vCPUs (AMD EPYC)."]}